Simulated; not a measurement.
{"material": "amorphous SiO₂/largely crystalline HfO₂ with an oxide layer of 75% Dy and 25% Y", "family": "dipole layers between amorphous silica and largely crystalline hafnia", "design": {"dopant": "Y", "codopant": "Dy", "share": 75}, "added_cations_1e14_per_cm2": {"Dy": 5.44, "Y": 1.81}, "method": "Learned potentials made this structure. NEP89 quenched the two films, and PET-MAD relaxed them, and then, with every mass set to 25 u, melted the middle of the stack at 5000 K, held it at 3200 K for 4.5 ps, cooled it to 1400 K in 9 ps and then to 100 K, and relaxed it. r²SCAN in our DFT code at 500 eV (PAW, Γ point, dipole correction) then relaxed it for up to 12 steps, towards 0.12 eV/Å. Atoms tagged 0 stayed where the potentials put them, and those tagged 2 moved as one body. The undoped stacks' and crystalline oxides' values were calculated beforehand in our DFT code, with the same PAW files. A threshold shift is the vacuum step of a blank, which is the same stack with a layer of HfO₂, less this stack's. The learned potential is poor for open 4f shells, so it melted Y in place of Dy, and only the DFT relaxation tells the two apart. There Dy is trivalent, with its 4f electrons held in the core, so their levels are left out of the gap.", "check_against_measurements": "This method missed its check: for six elements, differences between mean shifts were 0.32 V off, where 0.25 was allowed and predicting no change gives 0.44. That supports a large change's direction, and not its size. The other quantities are unchecked. Measured with Dy alone, in other stacks: about −0.25 V from a 1 nm cap, of which an unknown share reached the interface (Van Elshocht et al., Journal of Vacuum Science and Technology B 27, 209, 2009). Measured with Y alone, in other stacks: −0.14 V for 0.1 nm of its oxide, and −0.22 V for 0.7 nm (Zheng et al., IEEE Transactions on Electron Devices, 2022).", "limits": "There is no silicon channel, gate metal or fixed charge, and the layer was put at the interface by hand. The potentials have no explicit long-range electrostatics. PET-MAD's energies favour large dipoles more than r²SCAN's do, so it probably exaggerates differences between layers. The slab's free faces can set its gap. The melt's height is fixed by an assumed volume for each oxide, which the added thickness mostly repeats.", "note": "This is one small glass. Its step scatters from glass to glass by 0.6 to 1.2 V, depending on the layer, so only the mean of many is a prediction. A state's shares are as our DFT code divides it among the atoms, and another division would give other shares.", "caution": "Some of these results are doubtful; see the notes after them.", "zero_of_the_shifts": "The blank only adds HfO₂ to HfO₂, which should shift nothing, yet its vacuum step lies 0.26 ± 0.05 V from that of the stack with no layer, for an unknown cause. So the zero of these shifts is unsure by about that much, and those from the blank were mostly more negative than the measured ones.", "threshold_shift_of_all_cells_V": {"mean": -0.321, "standard_error": 0.068, "cells": 128, "mean_from_the_stack_with_no_layer": -0.056}, "r2SCAN": {"vacuum_step_hafnia_less_silica_eV": -1.676, "slab_gap_eV": 4.286, "highest_filled_state_shares": {"O": 0.94, "Si": 0.0, "Hf": 0.04, "Dy": 0.02, "Y": 0.0}, "lowest_empty_state_shares": {"O": 0.48, "Si": 0.0, "Hf": 0.41, "Dy": 0.1, "Y": 0.01}, "threshold_shift_V": 0.928, "largest_force_left_eV_per_angstrom": 0.035, "dopants": {"Dy": {"effective_coordination_number": 5.28, "oxygen_bond_angstrom": 2.243, "share_of_its_oxygens_on_Si": 0.32, "share_of_its_oxygens_on_Hf": 0.68}, "Y": {"effective_coordination_number": 5.42, "oxygen_bond_angstrom": 2.239, "share_of_its_oxygens_on_Si": 0.09, "share_of_its_oxygens_on_Hf": 0.91}}, "Si_O_Si_bridges": 44, "oxygens_on_one_Si": 8, "O_O_bonds": 0}, "structure_from_the_learned_potentials": {"cell_angstrom": [10.5, 10.5, 29.0], "elements": "O Si Si O Si Si O O O O O O O O Si Si O Si O O Si O Si O O O O O O O O O Si Si Si Si O Si O O O O O O O O O Si Si Si O O Si O Si Si Si O O Si O Si O O O O O O O O Si O O O O Hf O Hf Hf O O Hf O O Hf O O O O O O O O O Hf O O O O Hf Hf O Hf Hf Hf O O Hf O Hf O O Hf Hf Hf O Hf O Hf Hf O Hf O O O O O O O O O O O O Hf O O Hf O O Hf Hf O O O O O Dy O Dy O O O Dy O Dy O Dy O Y O O Dy Y", "tags": "00111101010010011110101010000111100000111001111110000100010111100000100121211221211121122222111212121221122221222221121211111112212111122221121211111111111111111111", "positions_angstrom": [[3.792, 8.636, 7.641], [7.759, 6.128, 5.908], [9.813, 1.059, 9.426], [5.278, 9.902, 12.335], [10.426, 8.746, 8.854], [1.58, 10.046, 10.829], [2.529, 9.743, 5.712], [4.094, 5.386, 9.853], [0.84, 8.974, 7.515], [9.625, 7.356, 8.951], [9.82, 1.981, 8.043], [0.315, 0.647, 6.023], [0.962, 8.74, 10.089], [5.934, 2.507, 5.617], [5.158, 8.145, 8.382], [5.84, 0.814, 11.803], [7.728, 3.7, 11.813], [3.172, 1.166, 9.116], [4.819, 2.059, 11.996], [5.305, 6.587, 8.0], [1.821, 8.867, 13.789], [7.894, 6.068, 7.519], [5.028, 6.47, 10.704], [7.062, 10.428, 5.571], [6.481, 3.213, 9.572], [6.581, 5.103, 5.459], [7.075, 1.338, 7.769], [5.059, 8.904, 5.334], [7.426, 7.683, 5.499], [5.12, 7.976, 10.0], [5.186, 10.386, 14.869], [6.218, 0.68, 10.233], [7.302, 4.367, 10.398], [0.003, 4.905, 6.046], [1.467, 10.311, 6.796], [2.9, 5.617, 5.841], [6.392, 8.9, 7.639], [5.436, 4.038, 5.925], [3.002, 3.901, 12.682], [4.393, 6.645, 12.142], [8.865, 1.747, 10.556], [0.161, 3.307, 5.893], [8.515, 2.015, 5.72], [6.473, 5.716, 10.732], [1.501, 9.531, 12.367], [0.669, 0.821, 10.327], [2.998, 2.465, 10.146], [8.381, 2.226, 12.039], [6.096, 1.721, 8.993], [7.073, 1.446, 6.151], [10.377, 5.223, 7.645], [4.625, 1.343, 8.349], [3.629, 8.592, 6.005], [8.673, 4.877, 9.671], [6.535, 8.962, 6.0], [9.963, 1.967, 6.423], [4.356, 5.309, 8.264], [2.327, 1.5, 12.657], [9.2, 5.596, 5.325], [3.246, 2.506, 11.798], [3.045, 10.403, 10.178], [5.063, 9.17, 13.765], [9.411, 10.032, 8.978], [1.372, 5.433, 5.373], [4.016, 4.548, 5.254], [2.956, 5.472, 7.466], [5.168, 4.098, 7.54], [2.117, 0.875, 7.87], [1.418, 9.839, 15.053], [3.246, 7.139, 5.433], [9.157, 5.873, 8.498], [7.228, 1.197, 12.592], [4.328, 7.469, 23.746], [4.332, 3.879, 20.096], [0.831, 10.283, 23.702], [6.082, 10.281, 19.32], [4.382, 9.271, 20.158], [0.83, 3.663, 22.212], [4.331, 8.915, 22.224], [9.481, 3.896, 17.955], [6.082, 5.078, 21.73], [2.606, 5.096, 19.692], [7.794, 6.345, 19.558], [9.966, 1.122, 18.232], [4.33, 3.662, 22.214], [7.998, 2.333, 16.22], [8.339, 7.403, 16.009], [6.082, 10.328, 21.74], [0.829, 5.028, 23.687], [7.828, 10.282, 23.701], [7.832, 5.029, 23.687], [2.58, 5.077, 21.731], [7.901, 3.876, 20.057], [7.806, 9.034, 20.02], [2.678, 10.331, 19.573], [7.828, 2.225, 23.742], [6.777, 9.337, 17.692], [7.828, 7.469, 23.745], [6.251, 1.351, 17.853], [6.079, 6.324, 23.317], [7.873, 7.645, 17.928], [4.328, 2.223, 23.745], [0.83, 8.916, 22.227], [10.482, 10.483, 16.485], [9.352, 3.22, 15.046], [2.581, 2.548, 21.929], [9.58, 7.802, 21.935], [7.83, 8.916, 22.226], [9.579, 10.328, 21.745], [6.028, 5.287, 19.474], [6.079, 7.802, 21.934], [2.579, 10.329, 21.742], [9.579, 6.323, 23.317], [9.578, 1.081, 23.326], [2.58, 6.324, 23.317], [2.338, 1.713, 19.216], [9.585, 5.184, 19.562], [0.83, 2.225, 23.741], [9.362, 10.315, 19.671], [6.079, 1.077, 23.324], [4.221, 0.265, 18.291], [0.805, 7.848, 18.439], [1.027, 6.449, 19.825], [1.831, 6.896, 17.003], [0.784, 3.912, 20.006], [6.151, 3.866, 18.111], [1.752, 9.66, 17.768], [9.579, 2.55, 21.931], [4.334, 10.281, 23.698], [4.286, 8.279, 16.709], [4.331, 5.028, 23.687], [9.64, 9.057, 17.992], [8.953, 10.166, 15.465], [0.809, 9.29, 20.086], [3.9, 6.509, 17.067], [9.581, 5.077, 21.729], [6.078, 2.549, 21.93], [7.828, 3.664, 22.212], [2.58, 7.803, 21.934], [4.175, 6.3, 19.15], [7.795, 2.649, 18.329], [2.58, 1.079, 23.324], [7.781, 1.092, 19.729], [0.83, 7.469, 23.746], [0.341, 1.89, 15.869], [3.463, 8.675, 13.942], [6.077, 7.995, 14.087], [3.426, 10.134, 16.266], [0.675, 4.339, 15.072], [2.034, 2.575, 14.492], [9.44, 2.392, 13.251], [9.794, 6.536, 17.941], [8.531, 5.011, 14.898], [3.093, 5.93, 13.548], [1.241, 7.35, 14.006], [4.252, 2.529, 18.064], [4.358, 5.648, 15.296], [10.285, 6.309, 15.603], [6.199, 6.434, 17.469], [0.954, 2.828, 17.945], [2.701, 4.281, 17.87], [3.166, 1.932, 16.21], [6.673, 6.278, 15.192], [7.012, 0.295, 15.985]]}, "structure_after_r2SCAN": {"cell_angstrom": [10.5, 10.5, 29.0], "elements": "O Si Si O Si Si O O O O O O O O Si Si O Si O O Si O Si O O O O O O O O O Si Si Si Si O Si O O O O O O O O O Si Si Si O O Si O Si Si Si O O Si O Si O O O O O O O O Si O O O O Hf O Hf Hf O O Hf O O Hf O O O O O O O O O Hf O O O O Hf Hf O Hf Hf Hf O O Hf O Hf O O Hf Hf Hf O Hf O Hf Hf O Hf O O O O O O O O O O O O Hf O O Hf O O Hf Hf O O O O O Dy O Dy O O O Dy O Dy O Dy O Y O O Dy Y", "tags": "00111101010010011110101010000111100000111001111110000100010111100000100121211221211121122222111212121221122221222221121211111112212111122221121211111111111111111111", "positions_angstrom": [[3.792, 8.636, 7.641], [7.759, 6.128, 5.908], [9.827, 1.049, 9.408], [5.344, 9.871, 12.184], [10.428, 8.739, 8.848], [1.62, 10.048, 10.769], [2.529, 9.743, 5.712], [4.103, 5.383, 9.853], [0.84, 8.974, 7.515], [9.623, 7.354, 8.957], [9.82, 1.981, 8.043], [0.315, 0.647, 6.023], [0.98, 8.735, 10.067], [5.934, 2.507, 5.617], [5.158, 8.145, 8.382], [5.916, 0.798, 11.729], [7.721, 3.684, 11.796], [3.178, 1.173, 9.084], [4.903, 2.049, 11.896], [5.305, 6.587, 8.0], [1.985, 8.869, 13.686], [7.894, 6.068, 7.519], [5.039, 6.472, 10.69], [7.062, 10.428, 5.571], [6.473, 3.227, 9.555], [6.581, 5.103, 5.459], [7.075, 1.338, 7.769], [5.059, 8.904, 5.334], [7.426, 7.683, 5.499], [5.128, 7.976, 9.992], [5.37, 10.404, 14.686], [6.307, 0.673, 10.172], [7.306, 4.366, 10.383], [0.003, 4.905, 6.046], [1.467, 10.311, 6.796], [2.9, 5.617, 5.841], [6.392, 8.9, 7.639], [5.436, 4.038, 5.925], [3.139, 3.901, 12.581], [4.414, 6.668, 12.125], [8.877, 1.758, 10.51], [0.161, 3.307, 5.893], [8.515, 2.015, 5.72], [6.484, 5.716, 10.72], [1.615, 9.541, 12.298], [0.689, 0.818, 10.3], [3.015, 2.489, 10.077], [8.418, 2.225, 11.991], [6.098, 1.736, 8.973], [7.073, 1.446, 6.151], [10.377, 5.223, 7.645], [4.625, 1.343, 8.349], [3.629, 8.592, 6.005], [8.684, 4.873, 9.672], [6.535, 8.962, 6.0], [9.963, 1.967, 6.423], [4.356, 5.309, 8.264], [2.436, 1.497, 12.563], [9.2, 5.596, 5.325], [3.339, 2.509, 11.701], [3.08, 10.405, 10.127], [5.21, 9.155, 13.623], [9.415, 10.024, 8.975], [1.372, 5.433, 5.373], [4.016, 4.548, 5.254], [2.956, 5.472, 7.466], [5.168, 4.098, 7.54], [2.117, 0.875, 7.87], [1.602, 9.855, 14.93], [3.246, 7.139, 5.433], [9.157, 5.873, 8.498], [7.285, 1.178, 12.566], [4.598, 7.475, 23.5], [4.598, 3.88, 19.848], [1.101, 10.289, 23.455], [6.33, 10.296, 19.066], [4.643, 9.276, 19.909], [1.1, 3.669, 21.965], [4.601, 8.921, 21.978], [9.746, 3.939, 17.676], [6.352, 5.084, 21.484], [2.866, 5.11, 19.458], [8.053, 6.339, 19.323], [10.162, 1.184, 18.037], [4.599, 3.668, 21.967], [8.231, 2.341, 16.003], [8.536, 7.434, 15.791], [6.352, 10.334, 21.494], [1.099, 5.034, 23.44], [8.098, 10.288, 23.454], [8.102, 5.035, 23.44], [2.85, 5.083, 21.484], [8.194, 3.87, 19.813], [8.075, 9.028, 19.768], [2.933, 10.358, 19.346], [8.097, 2.231, 23.496], [7.036, 9.362, 17.447], [8.097, 7.475, 23.499], [6.512, 1.365, 17.612], [6.349, 6.33, 23.07], [8.107, 7.668, 17.71], [4.598, 2.229, 23.498], [1.1, 8.922, 21.98], [10.675, 10.524, 16.286], [9.579, 3.278, 14.89], [2.851, 2.554, 21.683], [9.85, 7.808, 21.688], [8.1, 8.922, 21.979], [9.849, 10.334, 21.498], [6.293, 5.281, 19.238], [6.349, 7.808, 21.687], [2.849, 10.335, 21.496], [9.849, 6.329, 23.07], [9.848, 1.087, 23.079], [2.849, 6.33, 23.07], [2.608, 1.737, 19.009], [9.841, 5.195, 19.311], [1.1, 2.231, 23.495], [9.604, 10.326, 19.443], [6.349, 1.083, 23.077], [4.478, 0.311, 18.074], [1.061, 7.877, 18.211], [1.292, 6.464, 19.579], [2.096, 6.942, 16.785], [1.042, 3.922, 19.763], [6.44, 3.877, 17.874], [1.988, 9.711, 17.577], [9.849, 2.556, 21.685], [4.604, 10.287, 23.452], [4.539, 8.346, 16.581], [4.601, 5.034, 23.44], [9.889, 9.093, 17.745], [9.184, 10.196, 15.233], [1.056, 9.296, 19.859], [4.174, 6.569, 16.892], [9.85, 5.083, 21.483], [6.348, 2.555, 21.684], [8.098, 3.67, 21.966], [2.85, 7.809, 21.688], [4.439, 6.312, 18.959], [8.078, 2.629, 18.099], [2.85, 1.085, 23.078], [8.015, 1.085, 19.515], [1.1, 7.475, 23.499], [0.558, 1.94, 15.692], [3.618, 8.692, 13.871], [6.27, 8.021, 13.921], [3.627, 10.173, 16.07], [0.918, 4.408, 14.839], [2.234, 2.602, 14.363], [9.542, 2.402, 13.129], [10.036, 6.586, 17.72], [8.739, 5.043, 14.722], [3.145, 5.876, 13.518], [1.383, 7.368, 13.894], [4.526, 2.556, 17.847], [4.583, 5.683, 15.133], [10.466, 6.35, 15.422], [6.435, 6.457, 17.261], [1.231, 2.845, 17.738], [2.957, 4.309, 17.639], [3.381, 1.951, 16.052], [6.881, 6.286, 14.988], [7.233, 0.316, 15.718]]}, "notes_on_the_results": {"known_limit": "Where our DFT code holds a lanthanide's 4f shell in the core, it uses pslibrary's PAW files with an added f projector. That projector was set by agreement with VASP, so a repeat in VASP isn't wholly independent. "}, "run_times": ["melt and quench of 2 cells with the learned potential PET-MAD, 64 runs (164 atoms): 2,912 to 4,964 s each on 4 vCPUs (AMD EPYC, Intel Xeon).", "r²SCAN relaxation in our DFT code, 128 runs (164 atoms): 131 to 1,145 s each on 16 vCPUs (AMD EPYC, Intel Xeon).", "HSE06 single point in our DFT code, 4 runs (164 atoms): 548 to 1,209 s each on 16 vCPUs (AMD EPYC, Intel Xeon)."]}